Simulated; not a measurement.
{"formula": "Y5Al2Te", "space_group": "I4/mcm", "property": "relaxed structure and formation energy", "method": {"name": "r²SCAN", "program": "dft", "known_error": "On alloys and other crystals with few anions or none in our tests, it missed measured formation enthalpies by 0.05 eV per atom and volumes by 1.5% on average. Its competing phases and elements may have used any of our builds. Put on one zero, their energies agreed within 0.13 meV per atom in nine of ten, but about one magnetic run in fifty ended in another state."}, "notes": ["A learned potential took the relaxation's first steps, and DFT finished it. No distortion of lower symmetry was looked for, except any that an order of spins or orbitals brings, so the crystal may be unstable against one.", "The values with spin–orbit coupling rest on a further run, with no atom moved and the spins started along c. All the others leave it out.", "The hull is built from a list of measured and predicted phases of these elements, in the same method. Most of those were relaxed by a learned potential and then loosely by DFT, which in a few left the potential's cell as it was.", "In our tests the cohesive energies of 22 transition metals missed by 0.4 eV per atom on average, and a compound carries its elements' errors in proportion.", "The states at the Fermi level are averaged over about 0.1 eV.", "A label such as Y1 counts that element's sites, in the structure's order.", "The formation energy is relative to hcp Y (ferromagnetic in r²SCAN, unlike the real metal; the moments lower that metal by about 40 meV per Y atom), fcc Al and trigonal Te.", "Our list of phases has no other structure of this formula, so none was compared.", "r²SCAN can give a metal moments that are too large, or that the real one lacks, and can choose the wrong order."], "values": {"formation_energy_eV_per_atom": -0.622, "energy_above_hull_meV_per_atom": 44, "cohesive_energy_eV_per_atom": 4.38, "band_gap_eV": 0.0, "states_at_fermi_level_per_eV_per_atom": 0.86, "unenhanced_sommerfeld_coefficient_mJ_per_K2_per_mol_of_atoms": 2.02, "density_g_per_cm3": 4.77, "volume_Å3_per_atom": 27.26, "magnetic_order": "ferromagnetic", "kind_of_order_is_decided_in_this_method": true, "net_moment_μB_per_formula_unit": 2.96, "formation_energy_with_spin_orbit_eV_per_atom": -0.62, "band_gap_with_spin_orbit_eV": 0.0, "states_at_fermi_level_with_spin_orbit_per_eV_per_atom": 0.86, "dimensions_of_bonding": 3, "is_polar": false, "nearest_neighbours_Å": {"Al–Al": 2.84, "Y–Al": 3.07, "Y–Te": 3.3}, "neighbours": {"Y1": "4 Al at 3.12 Å, 2 Te at 3.47 Å and 8 Y at 3.59 Å", "Y2": "3 Al (2 at 3.07 and 1 at 3.11 Å), 2 Te at 3.30 Å and 6 Y at 3.49 to 3.88 Å", "Al": "1 Al at 2.84 Å and 8 Y (4 at 3.07, 2 at 3.11 and 2 at 3.12 Å)", "Te": "10 Y (8 at 3.30 and 2 at 3.47 Å)"}, "lowest_mixture_of_other_formulas": [{"formula": "Y5Al2Te2", "space_group": "Cmce", "share_of_atoms": 0.562, "formation_energy_eV_per_atom": -0.961, "structure_is_from": "Alexandria"}, {"formula": "Y2Al", "space_group": "Pnma", "share_of_atoms": 0.375, "formation_energy_eV_per_atom": -0.336, "structure_is_from": "the Materials Project"}, {"formula": "Y", "share_of_atoms": 0.062}], "energy_above_that_mixture_meV_per_atom": 44}, "structure": {"cell": {"a": 7.925, "c": 13.891}, "sites": [["Y", "4c", 0, 0, 0], ["Y", "16l", 0.1628, 0.6628, 0.1459], ["Al", "8h", 0.3734, 0.8734, 0], ["Te", "4a", 0, 0, 0.25]], "relaxed_in": "r²SCAN", "before_relaxation": {"source": "a calculated one from the Alexandria database", "space_group": "I4/mcm", "cell": {"a": 7.97, "c": 13.654}, "sites": [["Y", "4c", 0, 0, 0], ["Y", "16l", 0.161, 0.661, 0.1466], ["Al", "8h", 0.3706, 0.8706, 0], ["Te", "4a", 0, 0, 0.25]]}}, "run_times": {"relaxation_and_ground_state": ["The learned potential PET-MAD, first guess at the structure, which DFT may not use (16 atoms): 21 s on 4 vCPUs (AMD EPYC).", "r²SCAN single point, 2 runs (16 atoms): 14 s (5×5×5 k-mesh, light settings) and 21 s (3×3×3 k-mesh, spin-polarised) on 4 vCPUs (AMD EPYC).", "r²SCAN single point, 18 runs (spin-polarised): from 12 s (16 atoms, 5×5×5 k-mesh, light settings) to 2.1 min (64 atoms, 50 k-points) on 16 vCPUs (AMD EPYC), summing to 13 min.", "r²SCAN relaxation, 5 runs (spin-polarised): from 35 s (16 atoms, 5×5×5 k-mesh, 6 steps) to 3.5 min (32 atoms, 75 k-points, 8 steps) on 16 vCPUs, summing to 10 min.", "r²SCAN single point, 2 runs (16 atoms, 5×5×5 k-mesh, spin-polarised, light settings): 2.2 to 4.2 min each on 16 vCPUs (AMD EPYC).", "r²SCAN single point with band energies (16 atoms, 200 k-points, bands at 70 k-points, spin-polarised): 37 s on 16 vCPUs (AMD EPYC).", "r²SCAN single point with density of states (16 atoms, 75 k-points, 600-point k-mesh for the density of states, spin-polarised): 21 s on 16 vCPUs (AMD EPYC).", "r²SCAN+SOC single point with density of states (16 atoms, 75 k-points, 600-point k-mesh for the density of states): 79 s on 16 vCPUs (AMD EPYC).", "Together these used 8.5 vCPU-hours."]}}